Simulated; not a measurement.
{"formula": "La2Pd2Bi", "space_group": "P4/mbm", "property": "surface energy and work function", "of": {"face": "(2 0 1)", "termination": "Pd, with La at 0.30 Å beneath it as cut"}, "method": {"name": "r²SCAN+rVV10 on a slab", "program": "dft", "known_error": "In our r²SCAN tests, work functions were 0.2 eV too low on average and up to 0.7 (37 faces of 16 crystals), and five elements' mean surface energies within 21% of measurement; compounds' are untested."}, "notes": ["The surface stress is rough: in our test on one face of a metal, it went from 0.8 to 1.9 N/m with the mesh and the thickness.", "The cut breaks 13.5 La–Pd (2.99 to 3.17 Å), 9.0 La–Bi (3.53 Å), 4.5 Pd–Bi (3.10 Å) and 2.3 La–La (3.99 Å) bonds per nm², for the two new faces together.", "The slab is bare and stoichiometric. A learned potential (PET-OMat) chose its cut and starting positions, from which r²SCAN+rVV10 relaxed it. A reconstruction may have been missed, and no other thickness was tried.", "The values leave out spin–orbit coupling."], "values": {"surface_energy_J_per_m2": 0.94, "work_function_eV": 3.3, "tensile_surface_stress_averaged_over_directions_N_per_m": 1.1, "outer_atoms_move_out_from_slab_middle_A": {"Pd": -0.38}}, "structure": {"cell": {"a": 7.814, "c": 4.105}, "sites": [["La", "4g", 0.1805, 0.6805, 0], ["Pd", "4h", 0.377, 0.877, 0.5], ["Bi", "2b", 0, 0, 0.5]], "relaxed_in": "r²SCAN+rVV10", "starting_structure": "a calculated one from the Alexandria database", "slab": {"atoms": 40, "thickness_A": 11.3, "surface_cell": {"a": 7.81, "b": 11.33, "gamma": 90.0}}}, "ground_state": {"method": "r²SCAN+rVV10", "program": "dft", "energy_above_hull_meV_per_atom": 61, "magnetic_order": "none"}, "run_times": {"this_property": ["The learned potential PET-OMat, first guess at the structure, which DFT may not use (10 atoms): 9 s on 4 vCPUs (Intel Xeon).", "The learned potential PET-OMat, screening and relaxations of candidate slabs, 3 runs (at most 112 atoms): from 23 s (1 face) to 2.5 min (11 faces) on 16 vCPUs, summing to 3.9 min.", "r²SCAN+rVV10 relaxation in a fixed cell, 5 runs (cell with vacuum): from 60 s (20 atoms, 45 k-points, 5 steps) to 2.6 min (60 atoms, 20 k-points, 6 steps) on 16 vCPUs (Intel Xeon), summing to 9.1 min.", "r²SCAN+rVV10 single point, 10 runs: from 27 s (10 atoms, 840 k-points) to 2.1 min (60 atoms, 35 k-points, cell with vacuum) on 16 vCPUs, summing to 9.2 min.", "Together these used 5.9 vCPU-hours.", "These runs were for 5 cuts of its faces together."]}}